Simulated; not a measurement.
{"formula": "Na2PbInBr5", "space_group": "Cmc2_1", "property": "electric field gradients and quadrupole couplings", "method": {"name": "r²SCAN+rVV10", "program": "dft", "known_error": "In our tests on 74 crystals, 83 quadrupole couplings of various elements lay typically 10% from the measured ones, and within 25% four times in five, though small ones can be far off."}, "notes": ["The gradients are for atoms at rest. Vzz is the tensor's principal value of largest size. A coupling is the size of eQVzz/h, for the isotope's tabulated quadrupole moment Q (Stone, IAEA, INDC(NDS)-0833, 2021). A site's number counts its element's sites in the structure's order.", "Spin–orbit coupling is left out, which can move the gradients at and beside Pb and In. In our tests it moved some heavy elements' by next to nothing, and Bi's in Bi₂Se₃ by over half.", "We haven't compared a gradient at Pb with measurement, so the known error doesn't cover it.", "The remaining notes are on the crystal's structure and ground state.", "Without spin–orbit coupling, the gap in r²SCAN+rVV10 of a halide of Tl or Pb is typically about 10% too narrow."], "caution": "Some of these results are doubtful; see the notes after them.", "structure": {"cell": {"a": 4.153, "b": 18.245, "c": 15.502}, "sites": [["Na", "4a", 0, 0.0184, 0], ["Na", "4a", 0, 0.1634, 0.417], ["Pb", "4a", 0, 0.2904, 0.6166], ["In", "4a", 0, 0.4179, 0.2458], ["Br", "4a", 0, 0.1241, 0.6033], ["Br", "4a", 0, 0.2056, 0.9686], ["Br", "4a", 0, 0.2299, 0.2517], ["Br", "4a", 0, 0.4496, 0.6271], ["Br", "4a", 0, 0.447, 0.8956]], "relaxed_in": "r²SCAN+rVV10", "starting_structure": "a calculated one from the Alexandria database"}, "values": {"sites": {"Na1": {"Vzz_1e21_V_per_m2": 0.9, "asymmetry": 0.13, "isotope": "23Na", "quadrupole_coupling_size_MHz": 2.26, "highest_NQR_line_MHz": 1.13}, "Na2": {"Vzz_1e21_V_per_m2": -0.32, "asymmetry": 0.54, "isotope": "23Na", "quadrupole_coupling_size_MHz": 0.809, "highest_NQR_line_MHz": 0.424}, "Pb": {"Vzz_1e21_V_per_m2": -6.02, "asymmetry": 0.33}, "In": {"Vzz_1e21_V_per_m2": 4.49, "asymmetry": 0.73, "isotope": "115In", "quadrupole_coupling_size_MHz": 83.7, "highest_NQR_line_MHz": 13.3}, "Br1": {"Vzz_1e21_V_per_m2": 5.92, "asymmetry": 0.96, "Vzz_axis": "at 34° to its shortest bond (to Na)", "isotope": "79Br", "quadrupole_coupling_size_MHz": 44.2, "highest_NQR_line_MHz": 25.3}, "Br2": {"Vzz_1e21_V_per_m2": -5.23, "asymmetry": 0.62, "Vzz_axis": "along b (towards a neighbouring Na)", "isotope": "79Br", "quadrupole_coupling_size_MHz": 39.0, "highest_NQR_line_MHz": 20.7}, "Br3": {"Vzz_1e21_V_per_m2": -10.9, "asymmetry": 0.46, "Vzz_axis": "at 59° to its shortest bond (to Na)", "isotope": "79Br", "quadrupole_coupling_size_MHz": 81.4, "highest_NQR_line_MHz": 42.1}, "Br4": {"Vzz_1e21_V_per_m2": 16.0, "asymmetry": 0.1, "Vzz_axis": "at 16° to its shortest bond (to Pb)", "isotope": "79Br", "quadrupole_coupling_size_MHz": 119, "highest_NQR_line_MHz": 59.8}, "Br5": {"Vzz_1e21_V_per_m2": -5.7, "asymmetry": 0.26, "Vzz_axis": "along c", "isotope": "79Br", "quadrupole_coupling_size_MHz": 42.6, "highest_NQR_line_MHz": 21.5}}}, "ground_state": {"method": "r²SCAN+rVV10", "program": "dft", "energy_above_hull_meV_per_atom": 80, "magnetic_order": "none"}, "notes_on_the_results": {"notes": ["By Löwdin's projections, Br1's p orbital along the axis of Vzz holds 1.78 electrons, and the two across it 1.84 each on average; Br3's p orbital along the axis of Vzz holds 1.89 electrons, and the two across it 1.78 each on average; Br4's p orbital along the axis of Vzz holds 1.69 electrons, and the two across it 1.90 each on average. These counts move charge from anions to cations, so they compare only between sites with like neighbours, and to about 0.03 electron. In our tests such counts followed large changes of a gradient, but not always those of about 10%.", "Where the asymmetry is near 1, Vzz's sign and axis say little."]}, "run_times": {"this_property": ["r²SCAN+rVV10 single point with electric field gradients (18 atoms, 80 k-points): 23 s on 16 vCPUs (Intel Xeon).", "r²SCAN+rVV10 single point (18 atoms, 80 k-points): 44 s on 16 vCPUs (Intel Xeon).", "Together these used 18 vCPU-minutes."]}}